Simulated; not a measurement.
{"formula": "Ca5Ti2N6", "space_group": "P-1", "property": "relaxed structure and formation energy", "method": {"name": "r²SCAN", "program": "dft", "known_error": "On compounds other than oxides and halides in our tests, it missed measured formation enthalpies by 0.06 eV per atom and volumes by 1.6% on average. Its competing phases and elements may have used any of our builds. Put on one zero, their energies agreed within 0.13 meV per atom in nine of ten, but about one magnetic run in fifty ended in another state."}, "notes": ["The hull is built from a list of measured and predicted phases of these elements, in the same method. Most of those were relaxed by a learned potential and then loosely by DFT, which in a few left the potential's cell as it was.", "In our tests the cohesive energies of 22 transition metals missed by 0.4 eV per atom on average, and a compound carries its elements' errors in proportion.", "A label such as Ca1 counts that element's sites, in the structure's order.", "The formation energy is relative to fcc Ca, ω-Ti (lower in r²SCAN than its usual form) and N₂ molecules.", "The gap in r²SCAN is typically 20 to 30% too narrow, by our tests."], "caution": "Some of these results are doubtful; see the notes after them.", "structure": {"cell": {"a": 6.005, "b": 8.882, "c": 8.777, "alpha": 108.3, "beta": 109.64, "gamma": 102.81}, "sites": [["Ca", "2i", -0.0624, 0.0141, 0.1731], ["Ca", "2i", 0.0436, 0.4226, 0.3174], ["Ca", "2i", 0.1923, 0.3974, 0.9569], ["Ca", "2i", 0.2049, 0.8843, 0.476], ["Ca", "2i", 0.3732, 0.8711, 0.1082], ["Ti", "2i", 0.4227, 0.2954, 0.6308], ["Ti", "2i", 0.5316, 0.7291, 0.7334], ["N", "2i", 0.2417, 0.1656, 0.714], ["N", "2i", 0.136, 0.2185, 0.0889], ["N", "2i", 0.3368, 0.837, 0.8136], ["N", "2i", 0.3092, 0.4865, 0.626], ["N", "2i", 0.2237, 0.6462, 0.2175], ["N", "2i", 0.3734, 0.1361, 0.3989]], "relaxed_in": "r²SCAN", "before_relaxation": {"source": "a guess, made by putting other elements into another crystal's structure, and relaxing or resizing it with learned potentials", "space_group": "P-1", "cell": {"a": 5.934, "b": 8.778, "c": 8.801, "alpha": 105.53, "beta": 106.91, "gamma": 104.18}, "sites": [["Ca", "2i", 0.0227, 0.0315, 0.1924], ["Ca", "2i", 0.1017, 0.4308, 0.3354], ["Ca", "2i", 0.1719, 0.3916, 0.9284], ["Ca", "2i", 0.1969, 0.8781, 0.5016], ["Ca", "2i", 0.4507, 0.8633, 0.0886], ["Ti", "2i", 0.4115, 0.2977, 0.6418], ["Ti", "2i", 0.4659, 0.7128, 0.7351], ["N", "2i", 0.1987, 0.1378, 0.6861], ["N", "2i", 0.2411, 0.2057, 0.0674], ["N", "2i", 0.2513, 0.8235, 0.7893], ["N", "2i", 0.2521, 0.472, 0.642], ["N", "2i", 0.2583, 0.6412, 0.1838], ["N", "2i", 0.4245, 0.1935, 0.4209]]}}, "values": {"formation_energy_eV_per_atom": -1.433, "energy_above_hull_meV_per_atom": 10, "cohesive_energy_eV_per_atom": 5.17, "band_gap_eV": 2.32, "gap_is_direct": false, "least_direct_gap_eV": 2.48, "density_g_per_cm3": 3.24, "volume_Å3_per_atom": 14.98, "magnetic_order": "none", "dimensions_of_bonding": 3, "is_polar": false, "nearest_neighbours_Å": {"Ti–N": 1.85, "Ca–N": 2.27}, "neighbours": {"Ca1": "5 N at 2.34 to 2.42 Å [CaN₅ trigonal bipyramid]", "Ca2": "5 N at 2.44 to 2.58 Å [distorted CaN₅ square pyramid]", "Ca3": "4 N at 2.27 to 2.61 Å [CaN₄, with angles of 90 to 171°]", "Ca4": "6 N (5 at 2.47 to 2.63 and 1 at 2.99 Å)", "Ca5": "6 N at 2.43 to 2.88 Å", "Ti1": "4 N at 1.88 to 1.97 Å, 3 Ca (1 at 3.16 and 2 at 3.24 Å) and 1 Ti at 3.24 Å [TiN₄ tetrahedron, angles 103 to 117°]", "Ti2": "4 N at 1.85 to 2.03 Å, 6 Ca at 3.14 to 3.33 Å and 1 Ti at 3.24 Å", "N1, N2 and N5": "1 Ti at 1.88 to 1.93 Å and 5 Ca at 2.27 to 2.73 Å", "N3": "1 Ti at 1.85 Å and 5 Ca (4 at 2.34 to 2.51 and 1 at 2.99 Å)", "N4": "2 Ti at 1.97 and 1.98 Å (126° apart) and 2 Ca at 2.44 and 2.57 Å", "N6": "2 Ti at 1.96 and 2.03 Å (109° apart) and 4 Ca at 2.42 to 2.88 Å"}, "shortest_distances_of_other_pairs_Å": {"Ca–Ca": 3.13}, "lowest_mixture_of_other_formulas": [{"formula": "Ca4TiN4", "space_group": "P-1", "share_of_atoms": 0.692, "formation_energy_eV_per_atom": -1.355, "structure_is_from": "the Materials Project"}, {"formula": "CaTiN2", "space_group": "Pmmn", "share_of_atoms": 0.308, "formation_energy_eV_per_atom": -1.64}], "energy_above_that_mixture_meV_per_atom": 10}, "notes_on_the_results": {"notes": ["DFT reaches this structure both by itself and after a learned potential has taken the relaxation's first steps. No distortion of lower symmetry was looked for, except any that an order of spins or orbitals brings, so the crystal may be unstable against one.", "The crystal's relaxation moved far from the starting structure.", "Through its 4 to 6 N, each Ca shares a face with 0 to 1 Ca, edges with 4 to 8 Ca and 0 to 3 Ti, and corners with 3 to 7 Ca (Ca–N–Ca 87 to 176°) and 2 to 5 Ti. Through its 4 N, Ti1 shares edges with 3 Ca, and corners with 10 Ca and 2 Ti (Ti–N–Ti 109 to 126°). Through its 4 N, Ti2 shares edges with 4 Ca, and corners with 8 Ca and 2 Ti (Ti–N–Ti 109 to 126°).", "No moments survive from a start with parallel spins.", "The band gap is indirect, from a point near k = (0.5, −0.26, 0.2) to Γ. The least direct gap lies at Γ. Here k is in the reciprocal axes of the conventional cell."]}, "run_times": {"relaxation_and_ground_state": ["The learned potential PET-MAD, first guess at the structure, which DFT may not use (26 atoms): 20 s on 4 vCPUs (AMD EPYC).", "r²SCAN single point, 3 runs (26 atoms): from 13 s (36 k-points, spin-polarised) to 20 s (112 k-points) on 16 vCPUs (AMD EPYC), summing to 52 s.", "r²SCAN relaxation, 2 runs (26 atoms): 17 s (18 k-points, 9 steps) and 19 s (36 k-points, 5 steps) on 16 vCPUs (AMD EPYC).", "r²SCAN single point with band energies, 3 runs (26 atoms, 36 k-points): from 12 s (bands at 15 k-points) to 24 s (bands at 22 k-points) on 16 vCPUs, summing to 59 s.", "Together these used 41 vCPU-minutes."]}}